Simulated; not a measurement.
{"formula": "Bi2O2Se", "space_group": "I4/mmm", "property": "the electronic and static permittivities, Born charges and optical vibrations at Γ", "method": {"name": "the dielectric response, starting from the crystal as relaxed in RPBE", "program": "our DFT code", "run_in": "RPBE", "as_run": ["Our DFT code calculated the response to a field and the vibrations at Γ by perturbation theory in RPBE, for the relaxed crystal."], "by_quantity": ["birefringence: RPBE, of the electrons alone, at long wavelengths; in size", "refractive index: RPBE, of the electrons alone, at long wavelengths"], "in_general": "Perturbation theory gives the electronic permittivity and, except in most magnets, the Born charges. Where it can't take the ground state's functional, another stands in. Harmonic vibrations give the ions' part. Against measurements, r²SCAN's electronic permittivity was typically 5% off (HSE06's 2%), at worst 31% high or 66% low, and the top frequency 3%. Across 120 crystals, r²SCAN's static permittivity was typically 4% off below 20, and 21% above. Our DFT code gives the electrons' response and force constants. A repeat uses VASP. Our own scripts take slopes where runs give only forces or Berry phases, impose symmetry and sum rules, find the modes, and apply Gonze and Lee's formulas."}, "notes": ["Our DFT code calculated the response to a field and the vibrations at Γ by perturbation theory in RPBE, for the relaxed crystal."], "caution": "Some of these results are doubtful; see the notes after them.", "values": {"electronic_permittivity": 12.54, "static_permittivity": null, "refractive_index": 3.542, "birefringence": 0.492, "lowest_optical_vibration_at_Γ_in_cm⁻¹": -33, "highest_vibration_at_Γ_without_the_longitudinal_shift_in_cm⁻¹": 403, "highest_vibration_at_Γ_with_the_longitudinal_shift_in_cm⁻¹": 468}, "structure": {"cell": {"a": 3.96, "c": 12.571}, "sites": [["Bi", "4e", 0, 0, 0.3519], ["O", "4d", 0, 0.5, 0.25], ["Se", "2a", 0, 0, 0]], "relaxed_in": "RPBE", "starting_structure": "a calculated one from the Materials Project"}, "notes_on_the_results": {"notes": ["Electronic permittivity ε∞, with the ions held: 13.68 in the plane of a and b and 10.28 along c, with a mean of 12.54. Well below the gap and above the vibrations, the mean gives a refractive index of 3.542, and the birefringence is 0.492, with the lower index for a field along c. In RPBE, whose gaps are usually too narrow, the least direct gap is only 1.25 eV, and spin–orbit coupling is left out, so the index and the figures that follow from it may be far off.", "Born charges in e, as means over directions: Bi +5.90, O −3.91, Se −3.98 (principal values −4.36, −4.36 and −3.22).", "The static permittivity is too unsure to count as a result. A vibration at Γ is imaginary, at 33i cm⁻¹, so in RPBE the crystal would distort, unless zero-point motion or heat holds it. The ions' response holds only at a minimum. Moving the atoms along the vibration at 33i cm⁻¹ would lower the space group to Imm2 or Fmm2, or further, depending on how its components are combined. From the electrons and the real vibrations alone, the static permittivity would be 29.4 in the plane of a and b and 329 along c, with a mean of 129.", "Optical vibrations at Γ, without the longitudinal shift, in cm⁻¹: 33i* (×2), 31*, 57 (×2), 152, 236* (×2), 329, 358*, 403 (×2). Those marked * are infrared-active. The lowest one's kinetic energy is 79% Se and 18% Bi, and the highest one's 100% O. With the field that a long polar wave brings, the highest frequency in any direction is 468 cm⁻¹, and that vibration's kinetic energy is 93% O."], "on_the_method": {"caveats": ["In RPBE, whose gaps are usually too narrow, the least direct gap is only 1.25 eV, and spin–orbit coupling is left out, so the index and the figures that follow from it may be far off.", "The static permittivity is too unsure to count as a result. A vibration at Γ is imaginary, at 33i cm⁻¹, so in RPBE the crystal would distort, unless zero-point motion or heat holds it."]}}, "run_times": {"this_calculation": ["Our DFT code, RPBE DFPT Γ-point phonons, permittivity and Born charges with their ground state (5 atoms, 243 k-points, 864-point k-mesh for the field's response in a reduced basis, 2,048-point k-mesh for the sum of the electric susceptibility): 80 s on 4 vCPUs (AMD EPYC).", "Our DFT code, RPBE DFPT Γ-point phonons with their ground state (5 atoms, 972 k-points): 55 s on 16 vCPUs (Intel Xeon).", "Together these used 20 vCPU-minutes."]}}